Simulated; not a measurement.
{"material": "amorphous HfO₂", "defect": "interstitial Fe", "method": "These results are calculated by density functional theory, in the hybrid HSE06 unless a key names another functional. The film is modelled by 6 periodic cells, with no surface, which were chosen from 12 for a low energy and a wide gap. First the learned potential PET-MAD-S 1.6 quenched them from the melt at about 70 K/ps, with springs to keep hot anions from pairing. r²SCAN then aged each by keeping whichever of over 100 local disturbances lowered it, and r²SCAN+rVV10 relaxed it to zero stress. Plain r²SCAN then relaxed its atoms once more. Each site is a random hollow of a cell. The film only relaxes about the defect, and isn't melted or annealed with it, so an impurity that was there during growth may be bonded otherwise. The search can move the defect by a bond or more, and to another place at each charge. Our plane-wave PAW DFT code relaxed each charge at fixed volume and spin, first in r²SCAN (500 eV) from distorted starts and from the neighbouring charges' structures, and then in HSE06 (450 eV) from the best of those, and at some sites also from the bond that two holes make in the cell with nothing added, at Γ. Spin–orbit coupling and zero-point motion are left out. Charged cells have Kumagai and Oba's correction, and vertical levels that of Gake et al., both in our own code, with the film's dielectric constants from perturbation theory in r²SCAN, at Γ in one to three of its cells. A carrier that is trapped away from the defect gets a point charge of its own, even in a neutral cell. Where such a neutral has one pair and no spin, the defect's point charge is shifted by the dipole of the ions' moves. With a distant carrier the correction is rough, and can be off by more than the error stated below.", "known_error": "In our tests, mostly on vacancies, H and main-group guests in oxides and nitrides, a site's thermodynamic level in HSE06 moved by 0.05 eV in VASP at the same structures (root mean square), by 0.2 in a cell four times as large, and by 0.2 with 60% more starts, which moved a mean of six sites by 0.1. Most hardly moved, and a few by 1 eV or more. Those starts moved HSE06's vertical levels by 0.4 eV, and formation energies in both HSE06 and r²SCAN by 0.2, apart from two sites in Si₃N₄. Where we compared them, HSE06's gaps of such cells lay from about 1.5 eV under measured ones (SiO₂ and AlN) to about 1 over (Nb₂O₅), so whether a level near an edge is in a real film's gap isn't settled.", "check_against_measurements": "In HSE06, eleven vertical levels in amorphous oxides were 0.9 eV from measured absorption, photoemission and detrapping energies (root mean square), which misses our bar of 0.6, though an absorption also has the attraction that these leave out. The error in a change was 1.2 eV, against 2.1 for predicting none. HSE06's thermodynamic levels in two silicate glasses failed against redox potentials in melts: under 80% of pairs were in order, and changes were worse than predicting none. A melt compensates each charge and these cells don't, and the errors follow the defect's charge, by about 1 eV for each unit.", "definitions": "A level is the Fermi level at which two relaxed charges are equal in energy, whatever barrier lies between them. A vertical level keeps the atoms of its first charge, and has no attraction between electron and hole. Each method's edges are its own highest filled and lowest empty levels of the same cell with nothing added. They can be tail states, and they and the film's own traps can lie on the miscoordinated atoms that a fast quench leaves. U is the level at which a charge gains an electron less that at which it loses one. It is given only at sites where every carrier is on or beside the defect, and the spin on the Fe changes in both steps with no bond between anions made or broken, so its mean needn't be the difference of the mean levels. A carrier counts as spread if under about half of it lies in a sphere of 15 atoms' volume. So small a cell can't hold a shallow, hydrogen-like state. A state with no unpaired electron is spin-restricted. Each method has its own state of each charge, which is the lowest that it found before any correction, except that one with a spread carrier has to be 0.7 eV lower to count, and one with a carrier trapped elsewhere 0.5 eV. Charges that weren't tried can be lower, as the film itself can trap further carriers. A bond is any contact within 0.45 Å of the covalent radii's sum that no third atom bridges at over 80°. But two cations, or two anions, that have two N or O neighbours in common count as bonded only if they share a filled orbital near the gap. Formation energies have the Fermi level at the method's own valence edge, and exchange atoms with bcc Fe. They leave out what the glass itself gained, where undoing the defect shows a gain. If the Fe held all the change, its formal valence would be the charge. An atom's spin or share is that in its Voronoi cell. Where a state lists contacts between the film's cations, two that have an N or O neighbour in common appear only if they share a filled orbital near the gap. A real bond can be missing from that list.", "charges_tried": ["+4", "+3", "+2", "+1", "0"], "site": "1 of 6", "place_angstrom": [9.1, 2.57, 4.22], "the_host_cells_atoms_by_number_of_bonds_in_r2scan": {"Hf": {"6": 14, "7": 14, "8": 8}, "O": {"2": 1, "3": 41, "4": 29, "5": 1}}, "structure_before_relaxing_made_from_the_r2scan_host": {"lattice_angstrom": [[10.566, 0.143, -0.157], [0.142, 10.863, -0.103], [-0.16, -0.101, 11.085]], "positions_angstrom": {"Hf1": [2.83, 9.88, 4.2], "Hf2": [1.1, 7.46, 5.82], "Hf3": [1.39, 3.92, 6.67], "Hf4": [3.85, 0.9, 6.82], "Hf5": [7.63, 8.93, 0.02], "Hf6": [0.51, 0.97, 2.54], "Hf7": [5.43, 5.91, 0.82], "Hf8": [6.88, 2.79, 9.57], "Hf9": [0.2, 3.37, 9.79], "Hf10": [7.76, 5.95, 9.0], "Hf11": [4.7, 8.28, 9.58], "Hf12": [6.27, 1.46, 5.02], "Hf13": [2.4, 4.17, 1.29], "Hf14": [4.3, 10.54, 1.34], "Hf15": [9.91, 8.02, 3.05], "Hf16": [9.15, 10.54, 5.29], "Hf17": [3.37, 2.3, 9.87], "Hf18": [4.66, 7.24, 6.59], "Hf19": [7.89, 0.35, 2.36], "Hf20": [9.37, 0.56, 10.02], "Hf21": [6.86, 10.21, 8.13], "Hf22": [10.09, 8.23, 8.78], "Hf23": [8.76, 3.55, 6.16], "Hf24": [6.33, 8.5, 3.11], "Hf25": [0.06, 4.59, 3.46], "Hf26": [2.98, 2.38, 4.25], "Hf27": [1.3, 10.69, 7.79], "Hf28": [5.25, 2.62, 1.64], "Hf29": [8.43, 3.65, 1.19], "Hf30": [0.07, 6.25, 0.44], "Hf31": [7.87, 7.48, 5.91], "Hf32": [2.57, 5.91, 9.0], "Hf33": [5.49, 4.24, 6.86], "Hf34": [1.37, 9.25, 11.39], "Hf35": [6.95, 5.21, 3.91], "Hf36": [3.57, 5.76, 3.68], "O37": [3.37, 9.23, 10.92], "O38": [9.57, 8.49, 5.09], "O39": [4.22, 0.54, 4.81], "O40": [8.63, 4.25, 3.15], "O41": [2.27, 2.12, 6.36], "O42": [9.65, 5.28, 9.69], "O43": [1.65, 5.54, 2.61], "O44": [7.63, 1.1, 8.89], "O45": [7.4, 4.0, 7.93], "O46": [3.64, 5.94, 1.58], "O47": [0.39, 12.24, 8.94], "O48": [6.81, 3.52, 5.24], "O49": [5.11, 5.43, 5.17], "O50": [10.19, 3.73, 7.6], "O51": [8.99, 2.66, 10.37], "O52": [10.46, 3.65, 5.08], "O53": [4.62, 2.68, 5.79], "O54": [3.1, 7.26, 5.18], "O55": [4.35, 1.15, 11.2], "O56": [5.33, 8.9, 7.7], "O57": [0.48, 11.11, 0.58], "O58": [2.15, -0.59, 2.12], "O59": [1.9, 2.61, -0.04], "O60": [2.14, 3.74, 8.69], "O61": [1.23, 8.68, 4.12], "O62": [7.28, 10.46, 4.15], "O63": [7.04, 4.73, 10.56], "O64": [3.84, 1.41, 2.5], "O65": [6.16, 7.8, 1.01], "O66": [2.97, 0.69, 8.67], "O67": [1.38, 2.88, 2.81], "O68": [6.01, 9.84, 10.01], "O69": [10.43, 4.32, 0.96], "O70": [8.49, 10.78, 0.35], "O71": [8.93, 7.05, 7.67], "O72": [0.64, 8.7, 7.35], "O73": [0.51, 8.13, 1.46], "O74": [8.61, 9.6, 9.19], "O75": [5.5, 6.5, 3.01], "O76": [8.98, 7.48, 10.52], "O77": [10.68, 6.4, 4.44], "O78": [6.57, 1.85, 3.04], "O79": [4.28, 3.85, 0.23], "O80": [2.4, 4.37, 4.91], "O81": [1.57, 5.08, 10.73], "O82": [3.95, 5.31, 7.51], "O83": [3.97, 3.81, 2.96], "O84": [7.83, 7.12, 3.82], "O85": [8.25, 5.44, 5.61], "O86": [5.99, 8.08, 5.23], "O87": [9.84, 10.76, 3.3], "O88": [0.06, 11.17, 6.43], "O89": [6.11, -0.6, 1.78], "O90": [9.62, 6.34, 2.04], "O91": [6.39, 6.3, 7.3], "O92": [4.21, 6.37, 10.19], "O93": [3.28, 7.69, 8.19], "O94": [6.61, 7.43, 9.67], "O95": [6.91, 2.36, 0.45], "O96": [5.85, 0.65, 6.95], "O97": [9.22, 1.97, 2.02], "O98": [1.09, 7.4, 10.07], "O99": [8.2, 1.56, 5.74], "O100": [6.47, 4.42, 1.95], "O101": [8.0, 9.49, 6.66], "O102": [0.52, 9.84, 9.56], "O103": [8.29, 8.94, 2.13], "O104": [1.32, 5.94, 7.26], "O105": [1.69, 0.76, 4.18], "O106": [2.78, 10.13, 6.31], "O107": [4.37, 9.18, 3.05], "O108": [5.03, 2.86, 8.65], "Fe109": [9.1, 2.57, 4.22]}}, "gap_in_hse06_ev": 5.63, "gap_in_r2scan_ev": 4.49, "levels": [{"charges": "+4/+3", "above_valence_edge_in_hse06_ev": 1.38, "below_conduction_edge_in_hse06_ev": 4.26, "above_valence_edge_in_r2scan_ev": 0.09, "notes_on_hse06": ["Here a carrier lies mainly on the film's atoms beyond the defect's first neighbours at charge +4, in a trap that the film has anyway or that the defect made."]}, {"charges": "+3/+2", "above_valence_edge_in_hse06_ev": 1.82, "below_conduction_edge_in_hse06_ev": 3.82, "above_valence_edge_in_r2scan_ev": 1.33}, {"charges": "+2/+1", "above_valence_edge_in_hse06_ev": 4.0, "below_conduction_edge_in_hse06_ev": 1.64, "above_valence_edge_in_r2scan_ev": 2.88}, {"charges": "+1/0", "above_valence_edge_in_hse06_ev": 4.9, "below_conduction_edge_in_hse06_ev": 0.73, "above_valence_edge_in_r2scan_ev": 3.76}], "vertical_levels": [{"from_charge": "+3", "to_charge": "+2", "above_valence_edge_in_hse06_ev": 2.91, "below_conduction_edge_in_hse06_ev": 2.72}, {"from_charge": "+2", "to_charge": "+3", "above_valence_edge_in_hse06_ev": 0.78, "below_conduction_edge_in_hse06_ev": 4.85}, {"from_charge": "+2", "to_charge": "+1", "above_valence_edge_in_hse06_ev": 5.0, "below_conduction_edge_in_hse06_ev": 0.63}, {"from_charge": "+1", "to_charge": "+2", "above_valence_edge_in_hse06_ev": 2.9, "below_conduction_edge_in_hse06_ev": 2.73}, {"from_charge": "0", "to_charge": "+1", "above_valence_edge_in_hse06_ev": 3.25, "below_conduction_edge_in_hse06_ev": 2.39}], "u_by_charge_in_hse06_ev": {"+2": 2.18, "+1": 0.9}, "states_in_hse06": [{"charge": "+4", "unpaired_electrons": 4, "carriers": "some trapped elsewhere in the film", "lowest_of_the_charges_tried_at_fermi_levels": "below 1.38 eV", "formation_energy_in_r2scan_ev": -4.87, "correction_included_in_hse06_ev": 1.98, "bonds_of_the_added_Fe": "O at 1.89, O at 1.93, O at 1.96, O at 2.09 Å", "new_bonds_between_anions": ["O46–O75 at 1.44 Å"], "atoms_with_most_spin": [{"atom": "Fe109", "spin": 3.62}], "trapped_pairs": [{"what": "two holes, in a new bond", "mainly_on": [{"atom": "O46", "from_the_added_atom_angstrom": 7.1, "bonds": "O at 1.44, Hf at 2.14, Hf at 2.16 Å"}, {"atom": "O75", "from_the_added_atom_angstrom": 7.3, "bonds": "O at 1.44, Hf at 2.09, Hf at 2.27, Hf at 2.40 Å"}]}], "other_minima": [{"uncorrected_energy_over_this_in_hse06_ev": 0.34, "unpaired_electrons": 6}, {"uncorrected_energy_over_this_in_hse06_ev": 0.87, "unpaired_electrons": 4, "carriers": "on or beside the defect"}], "unpaired_electrons_tried_in_either_method": [0, 2, 4, 6], "starts": {"HSE06": 3, "r²SCAN": 29}, "largest_force_ev_per_angstrom": 0.033, "relaxed_positions_of_atoms_that_moved_over_0.15_angstrom": {"Hf7": [5.72, 5.95, 0.41], "Hf13": [2.34, 3.98, 1.26], "Hf16": [9.03, 10.43, 5.3], "Hf36": [3.45, 5.75, 3.83], "O43": [1.81, 5.54, 2.46], "O46": [4.33, 6.43, 2.0], "O65": [6.44, 7.64, 1.23], "O75": [5.22, 6.62, 3.12], "O84": [7.68, 7.04, 3.81], "O87": [9.85, 10.91, 3.39], "O92": [3.99, 6.46, 10.37], "O94": [6.39, 7.12, 9.9], "O103": [8.37, 9.02, 2.23], "Fe109": [10.95, 1.73, 5.19]}}, {"charge": "+3", "unpaired_electrons": 5, "carriers": "on or beside the defect", "lowest_of_the_charges_tried_at_fermi_levels": "above 1.38 eV and below 1.82 eV", "formation_energy_in_r2scan_ev": -4.78, "correction_included_in_hse06_ev": 1.51, "bonds_of_the_added_Fe": "O at 1.81, O at 1.88, O at 1.88, O at 1.89 Å", "atoms_with_most_spin": [{"atom": "Fe109", "spin": 4.16}, {"atom": "O41", "spin": 0.21, "from_the_added_atom_angstrom": 1.9, "bonds": "Fe at 1.88, Hf at 2.16, Hf at 2.17, Hf at 2.40 Å"}, {"atom": "O88", "spin": 0.2, "from_the_added_atom_angstrom": 1.8, "bonds": "Fe at 1.81, Hf at 2.02, Hf at 2.05 Å"}, {"atom": "O105", "spin": 0.16, "from_the_added_atom_angstrom": 1.9, "bonds": "Fe at 1.88, Hf at 2.10, Hf at 2.15, Hf at 2.20 Å"}], "other_minima": [{"uncorrected_energy_over_this_in_hse06_ev": 1.07, "unpaired_electrons": 5, "carriers": "some trapped elsewhere in the film"}, {"uncorrected_energy_over_this_in_hse06_ev": 3.15, "unpaired_electrons": 5, "carriers": "some trapped elsewhere in the film"}], "unpaired_electrons_tried_in_either_method": [1, 3, 5], "starts": {"HSE06": 3, "r²SCAN": 22}, "largest_force_ev_per_angstrom": 0.019, "relaxed_positions_of_atoms_that_moved_over_0.15_angstrom": {"Hf3": [1.5, 4.15, 6.74], "Hf16": [9.0, 10.45, 5.29], "Hf26": [3.11, 2.44, 4.17], "Hf27": [1.35, 10.62, 7.92], "O52": [10.48, 3.47, 5.06], "O82": [3.81, 5.32, 7.43], "O87": [9.84, 10.95, 3.4], "Fe109": [11.09, 1.71, 5.36]}}, {"charge": "+2", "unpaired_electrons": 4, "carriers": "on or beside the defect", "lowest_of_the_charges_tried_at_fermi_levels": "above 1.82 eV and below 4.00 eV", "formation_energy_in_r2scan_ev": -3.45, "correction_included_in_hse06_ev": 0.8, "bonds_of_the_added_Fe": "O at 1.88, O at 1.92, O at 1.98, O at 2.06 Å", "atoms_with_most_spin": [{"atom": "Fe109", "spin": 3.61}], "other_minima": [{"uncorrected_energy_over_this_in_hse06_ev": 0.39, "unpaired_electrons": 4}], "unpaired_electrons_tried_in_either_method": [0, 2, 4], "starts": {"HSE06": 2, "r²SCAN": 17}, "largest_force_ev_per_angstrom": 0.03, "relaxed_positions_of_atoms_that_moved_over_0.15_angstrom": {"Hf3": [1.49, 4.08, 6.72], "Hf16": [9.03, 10.45, 5.29], "Fe109": [10.98, 1.76, 5.28]}}, {"charge": "+1", "unpaired_electrons": 3, "carriers": "on or beside the defect", "lowest_of_the_charges_tried_at_fermi_levels": "above 4.00 eV and below 4.90 eV", "formation_energy_in_r2scan_ev": -0.57, "correction_included_in_hse06_ev": 0.31, "bonds_of_the_added_Fe": "O at 1.92, O at 1.98, O at 1.98, O at 2.26 Å", "atoms_with_most_spin": [{"atom": "Fe109", "spin": 2.96}], "other_minima": [{"uncorrected_energy_over_this_in_hse06_ev": 0.57, "unpaired_electrons": 3}], "unpaired_electrons_tried_in_either_method": [1, 3, 5], "starts": {"HSE06": 2, "r²SCAN": 16}, "largest_force_ev_per_angstrom": 0.015, "relaxed_positions_of_atoms_that_moved_over_0.15_angstrom": {"Fe109": [10.94, 1.89, 5.08]}}, {"charge": "0", "unpaired_electrons": 2, "carriers": "on or beside the defect", "lowest_of_the_charges_tried_at_fermi_levels": "above 4.90 eV", "formation_energy_in_r2scan_ev": 3.19, "bonds_of_the_added_Fe": "O at 2.05, O at 2.05, O at 2.11, O at 2.25, O at 2.35 Å", "atoms_with_most_spin": [{"atom": "Fe109", "spin": 2.53}, {"atom": "Hf16", "spin": -0.15, "from_the_added_atom_angstrom": 2.9, "bonds": "O at 1.93, O at 2.12, O at 2.13, O at 2.14, O at 2.19, O at 2.23 Å"}, {"atom": "Hf19", "spin": -0.12, "from_the_added_atom_angstrom": 2.7, "bonds": "O at 2.03, O at 2.09, O at 2.16, O at 2.17, O at 2.18, O at 2.18, O at 2.25 Å"}], "other_minima": [{"uncorrected_energy_over_this_in_hse06_ev": -0.08, "unpaired_electrons": 4, "carriers": "some trapped elsewhere in the film"}, {"uncorrected_energy_over_this_in_hse06_ev": -0.05, "unpaired_electrons": 2, "carriers": "some trapped elsewhere in the film"}], "unpaired_electrons_tried_in_either_method": [0, 2, 4], "starts": {"HSE06": 3, "r²SCAN": 19}, "largest_force_ev_per_angstrom": 0.043, "relaxed_positions_of_atoms_that_moved_over_0.15_angstrom": {"O87": [9.94, 10.46, 3.13], "O99": [8.18, 1.61, 5.88], "Fe109": [8.51, 2.34, 3.98]}}]}